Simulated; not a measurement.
{"formula": "CaCoTeO6", "space_group": "C2", "property": "phonon spectrum", "method": {"name": "harmonic phonons by finite displacements in r²SCAN+U", "program": "The DFT code for the forces and phonopy 4.13 for the interpolation, with our own scripts for the force constants and sums", "known_error": "In our tests of r²SCAN on magnetic insulators, mostly with a U, the highest optical frequency at Γ, without any longitudinal shift, was typically 1% from the measured one and at worst 35% (17 crystals), and the entropy, which lacks the spins' part, up to 22% too low (4)."}, "notes": ["The force constants are from frozen waves at 6 distinct wavevectors, on a superlattice that is at least 9 Å across.", "The LO–TO splitting is from Born charges and ε∞ found by perturbation theory with PBEsol+U, on the crystal as relaxed in PBEsol+U, with a U of 3.32 eV on Co, so the longitudinal modes and the highest frequency are less sure than the rest.", "The optical frequencies at Γ are without the shift of the longitudinal modes.", "On a superlattice under 10 Å across the displacements may be off by 5% or more, since it has few of the long waves on which they rest.", "The sums over the modes are given whether or not the crystal survives to each temperature, and leave out anharmonicity, thermal expansion and the spins' part.", "An instability between the calculated wavevectors could be missed, as could a weak one to a uniform strain.", "The Debye temperature is that of a Debye spectrum with the same mean frequency, and can lie far from the usual one, which rests on the sound waves.", "The dispersion's lines are in the reciprocal axes of the conventional cell, and run from Γ up to the wave that doubles the primitive cell. A point with * is interpolated, which is least sure for the lowest branches, and can make a real mode imaginary. At ζ = 0 the longitudinal modes have their shift for that direction. On a superlattice under 10 Å across, a low mode with * can be off by half or more, as one was in our test of HfVGe.", "Wavevectors q are in the reciprocal axes of the conventional cell. After ≡ comes the shortest equivalent one.", "The values leave out spin–orbit coupling.", "The remaining notes are on the crystal's structure and ground state.", "The crystal's structure is within 0.1 Å of space group P312.", "In our tests on oxides, the gap in r²SCAN with a U missed measured ones by 0.5 eV on average, and was about as often too wide as too narrow.", "r²SCAN+U can choose the wrong magnetic order, or give one to a crystal that really has none.", "With a U, an order of the d orbitals can distort a crystal far more than it really does."], "caution": "Some of these results are doubtful; see the notes after them.", "structure": {"cell": {"a": 5.028, "b": 8.603, "c": 5.085, "beta": 90.57}, "sites": [["Ca", "2a", 0, 0, 0], ["Co", "2b", 0, 0.6699, 0.5], ["Te", "2b", 0, 0.331, 0.5], ["O", "4c", 0.129, 0.5019, 0.7071], ["O", "4c", 0.1795, 0.8087, 0.7086], ["O", "4c", 0.1908, 0.1835, 0.7113]], "relaxed_in": "r²SCAN+U (U = 2.3 eV on Co)", "starting_structure": "a guess, made by putting other elements into a structure that a learned potential had relaxed, and scaling its cell"}, "values": {"has_imaginary_modes": false, "highest_frequency_cm-1": 733, "optical_frequencies_at_gamma_cm-1": [186, 189, 189, 222, 235, 240, 304, 321, 330, 339, 384, 390, 492, 508, 521, 539, 580, 597, 613, 625, 659, 700, 708, 713], "highest_longitudinal_frequency_at_gamma_cm-1": 728, "frequencies_at_zone_boundary_cm-1": {"q = (0, 0, 1/2)": [72, 73, 114, 171, 173, 205, 222, 223, 281, 301, 315, 329, 345, 388, 394, 500, 513, 517, 537, 586, 600, 616, 626, 694, 709, 710, 723], "q = (1, 0, 1/2) ≡ (0, 1, 1/2)": [79, 96, 155, 170, 181, 195, 219, 237, 238, 299, 302, 303, 325, 390, 401, 512, 534, 538, 548, 571, 615, 633, 645, 662, 702, 708, 711], "q = (1/2, 1/2, 1/2)": [79, 101, 153, 174, 180, 202, 224, 243, 251, 263, 300, 307, 336, 395, 399, 509, 522, 536, 567, 575, 618, 623, 644, 662, 700, 702, 720], "q = (1, 0, 0) ≡ (0, 1, 0)": [82, 118, 130, 161, 179, 209, 223, 238, 244, 300, 302, 315, 321, 386, 392, 504, 536, 538, 562, 563, 621, 627, 642, 661, 700, 706, 733], "q = (1/2, 1/2, 0)": [85, 120, 132, 161, 179, 207, 222, 245, 257, 283, 300, 313, 331, 390, 391, 509, 526, 536, 559, 588, 625, 628, 642, 656, 701, 709, 722]}, "dispersion_cm-1": {"(ζ, 0, 0)": {"ζ = 0": [0, 0, 0, 186, 189, 196, 229, 240, 244, 304, 330, 339, 345, 384, 394, 508, 509, 539, 577, 597, 604, 625, 634, 660, 708, 711, 713], "ζ = 1/2*": [99, 117, 138, 171, 175, 208, 216, 228, 258, 284, 297, 325, 348, 372, 393, 508, 524, 534, 557, 597, 624, 632, 637, 650, 705, 710, 720], "ζ = 1": [82, 118, 130, 161, 179, 209, 223, 238, 244, 300, 302, 315, 321, 386, 392, 504, 536, 538, 562, 563, 621, 627, 642, 661, 700, 706, 733]}, "(0, ζ, 0)": {"ζ = 0": [0, 0, 0, 186, 189, 205, 222, 235, 242, 304, 321, 330, 357, 385, 390, 492, 521, 536, 567, 580, 612, 613, 654, 659, 700, 708, 728], "ζ = 1/2*": [50, 74, 141, 155, 187, 190, 214, 233, 242, 298, 322, 326, 347, 382, 389, 498, 528, 537, 564, 571, 616, 621, 651, 659, 700, 706, 730], "ζ = 1": [82, 118, 130, 161, 179, 209, 223, 238, 244, 300, 302, 315, 321, 386, 392, 504, 536, 538, 562, 563, 621, 627, 642, 661, 700, 706, 733]}, "(0, 0, ζ)": {"ζ = 0": [0, 0, 0, 188, 189, 205, 233, 240, 243, 320, 330, 339, 339, 384, 390, 494, 508, 521, 539, 582, 597, 613, 625, 698, 708, 713, 718], "ζ = 1/4*": [47, 50, 80, 180, 183, 207, 225, 231, 256, 322, 323, 328, 343, 385, 394, 497, 510, 520, 538, 583, 599, 614, 626, 696, 709, 711, 721], "ζ = 1/2": [72, 73, 114, 171, 173, 205, 222, 223, 281, 301, 315, 329, 345, 388, 394, 500, 513, 517, 537, 586, 600, 616, 626, 694, 709, 710, 723]}}, "density_of_states": {"bin_width_cm-1": 40, "percent_of_modes": [0, 2, 5, 4, 9, 9, 6, 7, 6, 7, 1, 0, 5, 8, 6, 9, 5, 10, 2]}, "mean_frequency_cm-1": 407, "mean_frequency_by_element_cm-1": {"Ca": 200, "Co": 358, "Te": 250, "O": 475}, "debye_temperature_of_the_mean_frequency_K": 780, "widest_gap_cm-1": 87, "branch_groups": [{"branches": 13, "range_cm-1": [0, 359], "kinetic_energy_percent": {"O": 47, "Ca": 23, "Te": 18, "Co": 12}}, {"branches": 2, "range_cm-1": [367, 405], "kinetic_energy_percent": {"O": 60, "Co": 28, "Te": 11}}, {"branches": 12, "range_cm-1": [492, 733], "kinetic_energy_percent": {"O": 89}}], "zero_point_energy_meV_per_atom": 75.6, "vibrational_free_energy_meV_per_atom": {"50 K": 76, "100 K": 74, "200 K": 67, "298 K": 54, "600 K": -22, "1000 K": -177}, "vibrational_entropy_J_per_K_mol_atoms": {"50 K": 0.8, "100 K": 3.5, "200 K": 10.2, "298 K": 16.5, "600 K": 30.9, "1000 K": 42.9}, "isochoric_heat_capacity_J_per_K_mol_atoms": {"50 K": 2.0, "100 K": 6.3, "200 K": 13.4, "298 K": 17.9, "600 K": 22.7, "1000 K": 24.1}, "isochoric_specific_heat_at_298_K_J_per_g_K": 0.498, "mean_on_site_force_constant_N_per_m": {"Ca": 105, "Co": 550, "Te": 719, "O": 246}, "rms_displacement_along_one_axis_at_298_K_Å": {"Ca": 0.083, "Co": 0.062, "Te": 0.061, "O": 0.082}, "rms_displacement_along_one_axis_at_0_K_Å": {"Ca": 0.048, "Co": 0.034, "Te": 0.029, "O": 0.054}, "rms_displacement_by_axis_at_298_K_Å": {"Ca": {"a": 0.087, "b": 0.087, "c": 0.074}, "Co": {"a": 0.056, "b": 0.057, "c": 0.071}, "Te": {"a": 0.055, "b": 0.055, "c": 0.07}, "O": {"a": 0.08, "b": 0.079, "c": 0.087}}}, "ground_state": {"method": "r²SCAN+U", "program": "dft", "energy_above_hull_meV_per_atom": 7, "magnetic_order": "ferromagnetic", "kind_of_order_is_decided_in_this_method": false}, "notes_on_the_results": {"notes": ["The zone's boundary is listed only where a wave doubles the cell. The softest mode there has 47% of its kinetic energy on Te, 33% on O and 20% on Co, and moves the atoms mostly along b.", "The forces are those of its calculated ferromagnetic order at 0 K.", "Its d or f orbitals are ordered, and how its modes split depends on which of their states the search found.", "The remaining notes are on the crystal's structure and ground state.", "The crystal's relaxation began in space group P312 with 9 atoms in the primitive cell, and didn't keep that symmetry.", "The magnetic order is undecided, since the lowest states are too close to rank with confidence.", "The gap depends on the order: in r²SCAN+U and on the same k-points, another state, with opposed spins and no net moment, has a gap that is 0.07 eV wider."]}, "run_times": {"this_property": ["r²SCAN+U single point (9 atoms, 256 k-points, spin-polarised): 68 s on 4 vCPUs (AMD EPYC).", "r²SCAN+U single point, 127 runs (spin-polarised): from 12 s (9 atoms, 256 k-points) to 53 s (18 atoms, 128 k-points) on 16 vCPUs (AMD EPYC), summing to 74 min.", "PBEsol+U single point, 4 runs (9 atoms, spin-polarised): from 7 s (45 k-points, light settings) to 13 s (96 k-points) on 4 vCPUs (AMD EPYC), summing to 42 s.", "PBEsol+U search for the lowest filling of the orbitals, 2 runs (9 atoms, 3×3×3 k-mesh, spin-polarised, light settings): 7 to 24 s each on 4 vCPUs (AMD EPYC).", "PBEsol+U relaxation (9 atoms, 96 k-points, spin-polarised, 10 steps): 48 s on 4 vCPUs (AMD EPYC).", "PBEsol+U relaxation (9 atoms, 360 k-points, spin-polarised, 2 steps): 13 s on 16 vCPUs (AMD EPYC).", "PBEsol+U single point with band energies (9 atoms, 360 k-points, bands at 152 k-points, spin-polarised): 21 s on 16 vCPUs (AMD EPYC).", "PBEsol+U single point with band energies (9 atoms, 360 k-points, bands at 26 k-points, spin-polarised): 29 s on 4 vCPUs (AMD EPYC).", "PBEsol+U DFPT permittivity and Born charges with their ground state (9 atoms, 192 k-points, further k-points of its own for the field's response, spin-polarised): 44 s on 16 vCPUs (AMD EPYC).", "phonopy, phonon spectrum and thermal properties from given force constants (9 atoms): 4 s on 4 vCPUs (AMD EPYC).", "phonopy, phonon density of states from given force constants (9 atoms): 3 s on 4 vCPUs (AMD EPYC).", "phonopy, phonon dispersion from given force constants (9 atoms): 2 s on 4 vCPUs (AMD EPYC).", "Together these used 20 vCPU-hours."]}}